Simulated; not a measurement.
{"formula": "KSrYWO6", "space_group": "F-43m", "property": "spin–orbit splittings at the band edges", "method": {"name": "r²SCAN with spin–orbit coupling", "program": "dft", "known_error": "In our tests on 11 semiconductors with no atom heavier than tellurium, r²SCAN's split-off energies were typically 5% under the measured ones (in Carrier and Wei, arXiv:cond-mat/0403409), while its gaps are usually too narrow, and its spin splittings have had only one test against measurement (Sakano et al., arXiv:1205.3005)."}, "notes": ["The bands, and so the gap, were made self-consistent with spin–orbit coupling, with no atom moved.", "The remaining notes are on the crystal's structure and ground state.", "The gap in r²SCAN is typically 20 to 30% too narrow, by our tests."], "values": {"r²SCAN_gap_without_the_coupling_eV": 2.99, "r²SCAN_gap_with_the_coupling_eV": 2.91, "valence_top_at": "Γ", "conduction_bottom_at": "Γ", "valence_split_off_energy_eV": 0.018, "valence_spin_splitting_meV": 0, "conduction_spin_splitting_meV": 0}, "structure": {"cell": {"a": 8.275}, "sites": [["K", "4a", 0, 0, 0], ["Sr", "4b", 0.5, 0.5, 0.5], ["Y", "4c", 0.25, 0.25, 0.25], ["W", "4d", 0.75, 0.75, 0.75], ["O", "24g", 0.5182, 0.25, 0.25]], "relaxed_in": "r²SCAN", "starting_structure": "a calculated one from the Materials Project"}, "ground_state": {"method": "r²SCAN", "program": "dft", "energy_above_hull_meV_per_atom": 28, "magnetic_order": "none"}, "notes_on_the_results": {"notes": ["Without the coupling, the valence edge at Γ is a threefold level. With it, the edge there is fourfold, counting spins, and a twofold level lies 18 meV lower, which is the split-off energy.", "Without the coupling, the conduction edge isn't a threefold level that lies clear of the other bands, so it gets no split-off energy.", "Spins at the valence edge: the band's two branches lie within 1 meV of each other. At Γ the level is fourfold, or nearly, so no one linear coefficient describes it.", "Spins at the conduction edge: the band's two branches lie within 1 meV of each other. At Γ the level is fourfold, or nearly, so no one linear coefficient describes it."]}, "run_times": {"this_property": ["r²SCAN+SOC single point with band energies (10 atoms, 4×4×4 k-mesh, with a search for the band edges over many further k-points): 14 s on 16 vCPUs (Intel Xeon)."]}}